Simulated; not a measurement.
{"formula": "Ba2Au7Sn", "space_group": "P-4m2", "property": "relaxed structure and formation energy", "method": {"name": "r²SCAN", "program": "dft", "known_error": "On alloys and other crystals with few anions or none in our tests, it missed measured formation enthalpies by 0.05 eV per atom and volumes by 1.5% on average. Its competing phases and elements may have used any of our builds. Put on one zero, their energies agreed within 0.13 meV per atom in nine of ten, but about one magnetic run in fifty ended in another state."}, "notes": ["A learned potential took the relaxation's first steps, and DFT finished it. No distortion of lower symmetry was looked for, except any that an order of spins or orbitals brings, so the crystal may be unstable against one.", "The values with spin–orbit coupling rest on a further run, with no atom moved. All the others leave it out.", "The hull is built from a list of measured and predicted phases of these elements, in the same method. Most of those were relaxed by a learned potential and then loosely by DFT, which in a few left the potential's cell as it was.", "In our tests the cohesive energies of 22 transition metals missed by 0.4 eV per atom on average, and a compound carries its elements' errors in proportion.", "The states at the Fermi level are averaged over about 0.1 eV.", "A label such as Au1 counts that element's sites, in the structure's order.", "The formation energy is relative to bcc Ba, fcc Au and grey Sn.", "Our list of phases has no other structure of this formula, so none was compared.", "r²SCAN puts grey tin, the reference for Sn, about 0.1 eV per atom too far below white tin, the metal (against the real difference in Mehl et al., arXiv:2010.07168). So a metal's formation energy can be about 0.1 eV too high for each Sn atom, as our fit to measured intermetallics also finds, with a wide scatter. That changes its energy above the hull only where elemental Sn is a competing phase."], "values": {"formation_energy_eV_per_atom": -0.533, "energy_above_hull_meV_per_atom": 41, "cohesive_energy_eV_per_atom": 3.66, "band_gap_eV": 0.0, "states_at_fermi_level_per_eV_per_atom": 0.39, "unenhanced_sommerfeld_coefficient_mJ_per_K2_per_mol_of_atoms": 0.93, "density_g_per_cm3": 11.88, "volume_Å3_per_atom": 24.77, "magnetic_order": "none", "formation_energy_with_spin_orbit_eV_per_atom": -0.526, "band_gap_with_spin_orbit_eV": 0.0, "states_at_fermi_level_with_spin_orbit_per_eV_per_atom": 0.41, "dimensions_of_bonding": 3, "is_polar": false, "nearest_neighbours_Å": {"Au–Au": 2.69, "Au–Sn": 2.81, "Ba–Au": 3.43}, "neighbours": {"Ba": "14 Au at 3.43 to 3.88 Å and 2 Sn at 3.88 Å", "Au1 and Au2": "8 Au (4 at 2.80 and 4 at 3.22 Å) and 4 Ba at 3.64 Å [distorted cuboctahedron]", "Au3": "4 Au at 2.81 Å, 4 Sn at 3.22 Å and 4 Ba at 3.88 Å [distorted cuboctahedron]", "Au4": "3 Au (1 at 2.69 and 2 at 2.81 Å), 2 Sn at 2.81 Å and 4 Ba at 3.55 Å", "Au5": "5 Au (1 at 2.69 and 4 at 2.80 Å) and 4 Ba at 3.43 Å", "Sn": "8 Au (4 at 2.81 and 4 at 3.22 Å) and 4 Ba at 3.88 Å [distorted cuboctahedron]"}, "lowest_mixture_of_other_formulas": [{"formula": "BaAu5", "space_group": "P6/mmm", "share_of_atoms": 0.6, "formation_energy_eV_per_atom": -0.486, "structure_is_from": "the Materials Project"}, {"formula": "BaAu2Sn2", "space_group": "P4/nmm", "share_of_atoms": 0.25, "formation_energy_eV_per_atom": -0.641}, {"formula": "BaAu2", "space_group": "P6/mmm", "share_of_atoms": 0.15, "formation_energy_eV_per_atom": -0.816, "structure_is_from": "the Materials Project"}], "energy_above_that_mixture_meV_per_atom": 41}, "structure": {"cell": {"a": 4.549, "c": 11.967}, "sites": [["Ba", "2g", 0, 0.5, 0.2371], ["Au", "1a", 0, 0, 0], ["Au", "1b", 0.5, 0.5, 0], ["Au", "1c", 0.5, 0.5, 0.5], ["Au", "2g", 0, 0.5, 0.6379], ["Au", "2g", 0, 0.5, 0.863], ["Sn", "1d", 0, 0, 0.5]], "relaxed_in": "r²SCAN", "before_relaxation": {"source": "a calculated one from the Alexandria database", "space_group": "P-4m2", "cell": {"a": 4.593, "c": 12.116}, "sites": [["Ba", "2g", 0, 0.5, 0.2385], ["Au", "1a", 0, 0, 0], ["Au", "1b", 0.5, 0.5, 0], ["Au", "1c", 0.5, 0.5, 0.5], ["Au", "2g", 0, 0.5, 0.6378], ["Au", "2g", 0, 0.5, 0.8628], ["Sn", "1d", 0, 0, 0.5]]}}, "notes_on_the_results": {"notes": ["The relaxed crystal is itself among the listed phases, one from Alexandria.", "No lower state came from starting with parallel spins."]}, "run_times": {"relaxation_and_ground_state": ["The learned potential PET-MAD, first guess at the structure, which DFT may not use (10 atoms): 12 s on 4 vCPUs (AMD EPYC).", "r²SCAN single point, 5 runs (10 atoms): from 12 s (128 k-points, light settings) to 38 s (384 k-points) on 4 vCPUs (AMD EPYC), summing to 1.9 min.", "r²SCAN relaxation (10 atoms, 144 k-points, 4 steps): 34 s on 4 vCPUs (AMD EPYC).", "r²SCAN single point with band energies (10 atoms, 196 k-points, bands at 93 k-points): 19 s on 16 vCPUs (AMD EPYC).", "r²SCAN single point with density of states (10 atoms, 147 k-points, 1,176-point k-mesh for the density of states): 19 s on 16 vCPUs (AMD EPYC).", "r²SCAN+SOC single point with density of states (10 atoms, 147 k-points, 1,176-point k-mesh for the density of states): 66 s on 16 vCPUs (AMD EPYC).", "Together these used 38 vCPU-minutes."]}}